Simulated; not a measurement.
{"formula": "Zn3Fe4Mo6O24", "space_group": "P-1", "property": "magnetic ordering temperature, exchange couplings and magnons", "method": {"name": "r²SCAN linear response, with a classical Monte Carlo", "program": "The DFT code and UppASD 6.0.2"}, "notes": ["These values belong to the calculated collinear order, which may well not be the real one, and another order would have others.", "The spins are turned slightly, with all the electrons free to relax, and the energy is mapped on E = −Σ J e·e over pairs of unit vectors, so a positive J favours parallel spins.", "In a ferrimagnet the Curie–Weiss temperature describes only the susceptibility far above the transition, and says little about the transition itself.", "The response leaves out the U with which the crystal was relaxed.", "The Curie–Weiss temperature is much rougher than an ordering temperature, and can have the wrong sign where couplings compete.", "A coupling's neighbours are the number of such pairs that an atom of its first site has, on average.", "An element's sites are numbered as they come in the structure.", "The remaining notes are on the crystal's structure and ground state.", "The gap in r²SCAN+U may be too narrow, but a U on Mo or W can also open a gap in a crystal that is really a metal.", "r²SCAN+U can choose the wrong magnetic order, or give one to a crystal that really has none."], "caution": "Some of these results are doubtful; see the notes after them.", "structure": {"cell": {"a": 7.084, "b": 8.053, "c": 9.981, "alpha": 102.99, "beta": 104.14, "gamma": 103.19}, "sites": [["Zn", "1a", 0, 0, 0], ["Zn", "2i", 0.2814, 0.7815, 0.2753], ["Fe", "2i", 0.0539, 0.7249, 0.5056], ["Fe", "2i", 0.3764, 0.4473, 0.1084], ["Mo", "2i", 0.1032, 0.5907, 0.8299], ["Mo", "2i", 0.2258, 0.1727, 0.7803], ["Mo", "2i", 0.4026, 0.2271, 0.3929], ["O", "2i", 0.0118, 0.2554, 0.6965], ["O", "2i", 0.0752, 0.5768, 0.6462], ["O", "2i", 0.1315, 0.8124, 0.9185], ["O", "2i", 0.1276, 0.5268, 0.1462], ["O", "2i", 0.1691, 0.9589, 0.6593], ["O", "2i", 0.206, 0.1933, 0.969], ["O", "2i", 0.2373, 0.2696, 0.4903], ["O", "2i", 0.2799, 0.0167, 0.2545], ["O", "2i", 0.3246, 0.5294, 0.9097], ["O", "2i", 0.3631, 0.769, 0.4814], ["O", "2i", 0.4438, 0.3859, 0.3011], ["O", "2i", 0.4953, 0.2751, 0.7959]], "relaxed_in": "r²SCAN+U (U = 2.5 eV on Fe and 2.7 eV on Mo)", "starting_structure": "a calculated one from the Materials Project"}, "values": {"curie_temperature_K": 59, "mean_field_temperature_K": 243, "curie_weiss_temperature_K": -18, "model_keeps_the_order": true, "magnon_bandwidth_meV": 191, "spin_wave_stiffness_meV_Å2": 25, "exchange_stiffness_pJ_per_m": 0.28, "mean_spins_with_what_they_induce_μB": {"Fe1": 3.9, "Fe2": 3.9, "Mo2": 0.79}, "chief_couplings": [{"pair": "Fe2–Fe2", "distance_Å": 3.23, "neighbours": 1, "spins": "parallel", "J_meV": 0.26}, {"pair": "Fe2–Fe2", "distance_Å": 7.08, "neighbours": 2, "spins": "parallel", "J_meV": 1.1}, {"pair": "Fe2–Mo2", "distance_Å": 3.27, "neighbours": 1, "spins": "opposed", "J_meV": -17.8}, {"pair": "Fe2–Mo2", "distance_Å": 3.4, "neighbours": 1, "spins": "opposed", "J_meV": -5.9}, {"pair": "Fe1–Mo2", "distance_Å": 3.43, "neighbours": 1, "spins": "opposed", "J_meV": -6.5}, {"pair": "Fe1–Mo2", "distance_Å": 3.73, "neighbours": 1, "spins": "opposed", "J_meV": -44.2}, {"pair": "Fe1–Fe1", "distance_Å": 3.5, "neighbours": 1, "spins": "parallel", "J_meV": -0.15}, {"pair": "Fe1–Fe1", "distance_Å": 4.68, "neighbours": 1, "spins": "parallel", "J_meV": 6.6}, {"pair": "Fe1–Fe2", "distance_Å": 6.64, "neighbours": 1, "spins": "parallel", "J_meV": 1.9}, {"pair": "Mo2–Mo2", "distance_Å": 5.43, "neighbours": 1, "spins": "parallel", "J_meV": 2.2}]}, "ground_state": {"method": "r²SCAN+U", "program": "dft", "energy_above_hull_meV_per_atom": 87, "magnetic_order": "ferrimagnetic", "kind_of_order_is_decided_in_this_method": false}, "notes_on_the_results": {"notes": ["In this calculation it is an insulator, with a gap of 0.27 eV. That is judged on a k-mesh, between whose points so narrow a gap may close.", "All of one atom's couplings add up to: Fe1 +63.8, Fe2 +32.5, Mo2 +76.9 meV. In such a sum each counts as positive where it favours this order. The model fades them out between 7 and 14 Å, and each sum is of the faded ones, though the chief couplings are given whole. In the model, parallel spins lie 50 meV per spin above this order, with the structure held.", "In the model this order is stable against every small turn, so no spiral, canting or other order lies lower.", "The magnons are from linear spin-wave theory without anisotropy. Their stiffness is the geometric mean of three principal values that run from 2.9 to 140 meV Å².", "The response is on a k-mesh of 60 points, with a smearing of 0.05 eV.", "Moments on 4d and 5d elements, here Mo, often shrink when they're turned far, which this model leaves out.", "With the same couplings, quantum spins that all had one S would have mean-field and Curie–Weiss temperatures (S + 1)/S times as large as these classical ones. But the model's moments differ in size, and if the real spins do too, no such factor holds.", "For Cr, Mn, Fe and Ni, r²SCAN's couplings are usually too strong (judging by Alaei et al., arXiv:2504.15764). Classical spins order too low, which partly hides that in the temperature.", "The remaining notes are on the crystal's structure and ground state.", "Started from a learned potential's guess instead, DFT relaxes the crystal into another form, with space group P-1 and 13.06 Å³ per atom, which is 13 meV per atom lower, and which the energy above the hull doesn't count.", "The magnetic order is undecided, since the lowest states are too close to rank with confidence.", "The gap depends on the order: in r²SCAN+U and on the same k-points, another state, with opposed spins and no net moment, has a gap that is 0.05 eV wider."]}, "run_times": {"this_property": ["r²SCAN single point (37 atoms, 36 k-points, spin-polarised, light settings): 69 s on 16 vCPUs (AMD EPYC).", "r²SCAN single point with exchange couplings (37 atoms, 60 k-points, spin-polarised): 9.4 min on 16 vCPUs (Intel Xeon).", "UppASD, classical Heisenberg Monte Carlo temperature scan with the model's ground state and spin waves (6 spins and 382 couplings per cell, supercells of some thousands of spins): 2.0 min on 2 vCPUs (AMD EPYC).", "Together these used 2.9 vCPU-hours."]}}